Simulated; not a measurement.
{"formula": "La12InGa5", "space_group": "Immm", "property": "orbital make-up of the electronic states", "method": {"name": "r²SCAN, with Löwdin's projections of the states", "program": "our DFT code", "known_error": "In our tests on 61 crystals, our DFT code and VASP agreed within 0.05 eV on a centre and 1 point on a share nine times in ten, but another choice of orbitals often changes a share by 10 to 60% of itself, and typically moves a centre by 0.1 eV, or by 0.3 for an early metal's d and 0.7 for a metal's p."}, "notes": ["Our DFT code projects the states on free atoms' orbitals, made orthogonal by Löwdin's method, and our own script averages over energy, so counts and shares are approximate.", "A shell's centre is the mean energy of the middle 80% of its filled states, over all its element's atoms, and its marks are the means around their 10% and 90% points. Its count includes its share of the bonds, so a formally empty shell has one too.", "Energies are from the Fermi level, and states are counted down to −12 eV, or −17 for La 5d, In 5s, In 5p, Ga 4s and Ga 4p. A shell may have gaps between its marks, so its centre is a mean and needn't be a level. Weight in a distant band can pull a mark far out, and the centre too.", "Densities of states are of both spins, and are converged to about 5%, except beside narrow peaks and in dips. Those at the Fermi level are averaged over about 0.1 eV, so beside a steep edge they take in its tail.", "The rest of the states lies in shells that aren't named, such as most elements' outer s, or in no orbital, as between the atoms. Most metals' empty p shells aren't projected on, so their neighbours' counts and shares take in part of that weight.", "The d shell of La is wide enough to take in part of the neighbours' states, so its weight in the filled states and at the Fermi level can be too high.", "The f shell of La is empty in the free atom, so its count is mixed in from other states, and its weight in the filled states and at the Fermi level depends much on the projection.", "These states are calculated without spin–orbit coupling, which would split In 5p."], "values": {"filled_shells": {"La 5d": {"electrons_per_atom": 2.1, "centre_eV": -1.14, "lower_mark_eV": -4.0, "upper_mark_eV": -0.2}, "La 4f": {"electrons_per_atom": 0.1, "centre_eV": -0.74, "lower_mark_eV": -2.7, "upper_mark_eV": -0.1}, "In 5s": {"electrons_per_atom": 1.3, "centre_eV": -5.12, "lower_mark_eV": -5.3, "upper_mark_eV": -4.0}, "In 5p": {"electrons_per_atom": 2.5, "centre_eV": -1.05, "lower_mark_eV": -2.1, "upper_mark_eV": -0.3}, "Ga 4s": {"electrons_per_atom": 1.1, "centre_eV": -5.76, "lower_mark_eV": -6.8, "upper_mark_eV": -4.1}, "Ga 4p": {"electrons_per_atom": 2.1, "centre_eV": -1.26, "lower_mark_eV": -3.0, "upper_mark_eV": -0.3}}, "states_at_the_fermi_level_per_eV_per_atom": 0.87, "mean_states_per_eV_per_atom_in_ranges_from_the_fermi_level": {"−1.5 to 0 eV": 1.12, "−0.3 to 0 eV": 1.09, "0 to 0.3 eV": 0.91, "0 to 1.5 eV": 1.34}, "shares_at_the_fermi_level_percent": {"La 5d": 66, "Ga 4p": 14, "La 4f": 6, "In 5p": 3, "Ga 4s": 1, "the rest": 9}, "states_at_the_fermi_level_per_eV_per_atom_of_its_element": {"La 5d": 0.87, "La 4f": 0.084, "In 5s": 0.007, "In 5p": 0.55, "Ga 4s": 0.017, "Ga 4p": 0.43}}, "structure": {"cell": {"a": 10.092, "b": 10.49, "c": 11.017}, "sites": [["La", "8l", 0, 0.1962, 0.2688], ["La", "8m", 0.2965, 0, 0.1755], ["La", "8n", 0.2271, 0.3261, 0], ["In", "2a", 0, 0, 0], ["Ga", "2c", 0.5, 0.5, 0], ["Ga", "4h", 0, 0.3644, 0.5], ["Ga", "4j", 0.5, 0, 0.3826]], "relaxed_in": "r²SCAN", "starting_structure": "a calculated one from the Alexandria database"}, "ground_state": {"method": "r²SCAN", "program": "our DFT code", "energy_above_hull_meV_per_atom": 36, "magnetic_order": "none"}, "notes_on_the_results": {"notes": ["Within 1.5 eV of the Fermi level the density of states, per eV and atom and averaged over about 0.1 eV, is highest (1.80) at the upper end of that range. Within 1.5 eV of the Fermi level it is lowest (0.83) at the lower end of that range."]}, "run_times": {"this_property": ["Our DFT code, r²SCAN single point with density of states (18 atoms, 5×5×5 k-mesh, 9×9×9 k-mesh for the density of states): 78 s on 16 vCPUs (AMD EPYC)."]}}